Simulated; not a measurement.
{"formula": "Y2AgAl", "space_group": "Pmma", "property": "optical response and colour of a metal", "method": {"name": "r²SCAN", "program": "dft", "known_error": "In our tests on 21 metals, its reflectance near 633 nm missed the measured one by 4 percentage points in the median, but by 19 to 28 in copper, TiN and AuAl₂, and in an earlier test by 38 in VN."}, "notes": ["The spectrum is that of independent particles, without local fields or spin–orbit coupling. The free electrons' damping isn't calculated, but taken as 0.1 eV. The transitions between bands are smeared by 0.1 eV, and their lifetimes, which would smooth peaks and dips, are left out.", "A reflectance is a flat surface's at normal incidence, and the colour is that of its mirror reflection in daylight. They and ε are means over polarisations. The film is free-standing and has that mean ε, and the sunlight is AM1.5G. The sphere is far smaller than the wavelength, and a value for a range is a mean over photon energy.", "r²SCAN puts the filled d bands of Ag too high, so any transitions from them begin too low, in a true metal by some tenths of an eV.", "The lowest plasmon is taken as the first energy at which ε₁ rises through zero with an ε₂ under 2, or under 5 if that zero is sharp. The strongest peak of energy loss can lie far higher. Over 8 eV ε₁ often grazes zero, so the plasmon can be many eV wide, and another zero could have counted. Its energy hasn't been tested against measurement."], "values": {"unscreened_plasma_energy_of_free_electrons_eV": 3.18, "least_unscreened_plasma_energy_over_polarisations_eV": 2.95, "polarisation_of_plasmon_and_onset": "along b", "lowest_plasmon_eV": 12.32, "interband_onset_eV": null, "reflectance_percent": {"450 nm": 49, "550 nm": 53, "633 nm": 54, "650 nm": 54}, "permittivity_at_633_nm": {"ε1": -0.2, "ε2": 20}, "interband_ε2": {"0.5 eV": 30, "0.75 eV": 31, "1 eV": 29, "1.25 eV": 25, "1.5 eV": 22, "2 eV": 19, "3 eV": 12, "5 eV": 4.9}, "plasmonic_quality_−ε1/ε2_at_633_nm": 0.01, "colour_CIELAB": {"L*": 78, "a*": -1, "b*": 4, "C*": 4}, "sunlight_absorbed_by_an_opaque_piece_percent": 45, "daylight_through_a_10_nm_film_percent": 25, "width_of_hyperbolic_range_eV": 0.0, "absorption_of_a_small_sphere_in_water_um2_per_um3": {"400 to 700 nm": 17, "700 to 1350 nm": 5.6}, "mean_interband_ε2_from_800_to_2500_nm": 28}, "structure": {"cell": {"a": 5.118, "b": 3.583, "c": 10.339}, "sites": [["Y", "2e", 0.25, 0, 0.1173], ["Y", "2e", 0.25, 0, 0.62], ["Ag", "2f", 0.25, 0.5, 0.3551], ["Al", "2f", 0.25, 0.5, 0.8649]], "relaxed_in": "r²SCAN", "starting_structure": "a calculated one from the Alexandria database"}, "ground_state": {"method": "r²SCAN", "program": "dft", "energy_above_hull_meV_per_atom": 11, "magnetic_order": "none"}, "notes_on_the_results": {"notes": ["The free electrons' plasma energy is 3.18 eV (3.1 along a, 3.4 along b and 3.0 along c). The plasmon is given for light polarised along b, where the crystal conducts best. That polarisation's ε₁ first rises through zero at 1.00 eV, but with an ε₂ of 21 that is too damped to count as a plasmon. The lowest zero that is sharp, or has little loss, is the plasmon at 12.32 eV.", "Up to 8 eV, the mean ε₂ of the transitions between bands has a local peak of 5.8 at 6.6 eV. For light polarised along b, the ε₂ of the transitions between bands is already over 1 at 0.3 eV, the lowest energy that is looked at, so no onset is given. A clear window, in which it stays under 1 just above the plasmon, is looked for only where the plasmon lies under 5 eV.", "At 633 nm, by axis, ε is 0.63 + 18i along a, 0.78 + 21i along b and −2.0 + 21i along c. Depending on the polarisation, it reflects 52% along a, 54% along b and 56% along c, a contrast of 5 points by the unrounded values.", "The absorption of a small sphere of it in water has no strong, clear peak between 0.5 and 5 eV, but rises to 91 μm² per μm³ by 5 eV. The sphere's plasmon needs ε₁ near −3.5 and a small ε₂.", "From 0.49 eV to 0.99 eV, ε₁ is negative for one polarisation and positive for another, and that is the widest of several such stretches. But to count as hyperbolic it has to be larger in size than ε₂ in both, and no such range is 0.05 eV wide. Within that stretch it comes nearest at 0.60 eV, where ε is −7.1 + 41i along a, −13 + 35i along b and 13 + 33i along c."]}, "run_times": {"this_property": ["r²SCAN single point with independent-particle optics (8 atoms, 288 k-points, 144-point k-mesh for the optics, 120 bands, k·p interpolation between the k-points): 53 s on 4 vCPUs (AMD EPYC)."]}}